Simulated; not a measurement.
{"formula": "YbAgGe", "space_group": "P-62m", "property": "the elastic constants, and the bulk, shear and Young's moduli", "method": {"name": "small strains, starting from the crystal as relaxed in revTPSS", "program": "VASP 6.6.1", "run_in": "revTPSS", "as_run": ["VASP strained the relaxed crystal, in revTPSS."], "in_general": "The cell is strained slightly along each independent direction, its atoms are relaxed, and the elastic constants are read from the stresses, in the ground state's own method and magnetic order. The moduli are Hill's means for a dense polycrystal at 0 K. They say how a perfect crystal gives at first, and nothing of when it yields or breaks. Our DFT code, VASP or ABINIT gives the forces and stresses, and our own scripts fit the constants to them. Outside our DFT code they also relax the atoms, and they correct VASP's stress for its cutoff."}, "notes": ["VASP strained the relaxed crystal, in revTPSS."], "structure": {"cell": {"a": 7.006, "c": 4.236}, "sites": [["Yb", "3f", 0.4224, 0, 0], ["Ag", "3g", 0.7563, 0, 0.5], ["Ge", "1a", 0, 0, 0], ["Ge", "2d", "1/3", "2/3", 0.5]], "relaxed_in": "revTPSS", "starting_structure": "a measured one from the Crystallography Open Database"}, "values": {"bulk_modulus_in_GPa": null, "shear_modulus_in_GPa": null, "Young's_modulus_in_GPa": null}, "notes_on_the_results": {"notes": ["Stiffness: no result. A strained cell's calculation didn't finish."]}, "run_times": {"this_calculation": ["The learned potential PET-OMat, finite-difference Hessian to precondition DFT's relaxation, 3 runs (9 atoms): 14 s each on 4 vCPUs (AMD EPYC), summing to 42 s.", "VASP, revTPSS relaxation in a fixed cell for the elastic constants, 2 runs (9 atoms, 896 k-points): 56 min (6 steps) and 75 min (8 steps) on 16 vCPUs (AMD EPYC).", "VASP, revTPSS relaxation in a fixed cell for the elastic constants, unfinished (9 atoms, 896 k-points): 5.0 h on 32 vCPUs (Intel Xeon).", "Together these used 195 vCPU-hours."]}}